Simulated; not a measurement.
{"formula": "SrWON2", "space_group": "P1", "property": "point defect", "of": {"defect": "S on N's site", "site": ["N", "1a", 0.2609, 0.7146, 0.7431]}, "method": {"name": "HSE06 supercell at one k-point, with the atoms held where r²SCAN left them after a search in PBEsol, and corrected for its size", "program": "VASP 6.6.1, with our DFT code for the band gap and the permittivities, and pydefect 0.10.1 for the correction"}, "notes": ["Only the nearest neighbours are listed, so longer bonds may be left out."], "caution": "Some of these results are doubtful; see the notes after them.", "values": {"host_band_gap_eV": 1.41, "stable_charges": [1, -1], "transition_levels": [{"charges": "+1/-1", "above_valence_band_eV": 1.24, "below_conduction_band_eV": 0.17}]}, "structure": {"cell": {"a": 5.613, "b": 5.664, "c": 9.802, "alpha": 74.53, "beta": 73.71, "gamma": 60.72}, "sites": [["Sr", "1a", 0, 0, 0], ["Sr", "1a", 0.2345, 0.2729, 0.2445], ["Sr", "1a", 0.4874, 0.5349, 0.4836], ["Sr", "1a", 0.7432, 0.7678, 0.7451], ["W", "1a", 0.1028, 0.1576, 0.6115], ["W", "1a", 0.386, 0.3946, 0.8575], ["W", "1a", 0.6352, 0.6164, 0.1075], ["W", "1a", 0.8409, 0.9211, 0.3731], ["O", "1a", 0.2469, 0.7507, 0.2658], ["O", "1a", 0.2693, 0.1867, 0.7797], ["O", "1a", 0.4949, 0.0039, 0.036], ["O", "1a", 0.773, 0.7159, 0.2675], ["N", "1a", 0.0091, 0.5044, 0.5214], ["N", "1a", 0.2609, 0.7146, 0.7431], ["N", "1a", 0.4762, 0.5272, 0.0013], ["N", "1a", 0.5114, 1.0057, 0.5053], ["N", "1a", 0.7396, 0.2472, 0.2466], ["N", "1a", 0.7596, 0.2258, 0.7665], ["N", "1a", 0.9836, 0.507, 1.0007], ["N", "1a", 0.9972, 0.029, 0.4967]], "relaxed_in": "r²SCAN", "starting_structure": "a calculated one from the Open Quantum Materials Database"}, "ground_state": {"method": "r²SCAN", "program": "our DFT code", "energy_above_hull_meV_per_atom": 0, "magnetic_order": "none"}, "notes_on_the_results": {"notes": ["Charges from +1 to −1 were calculated, in a supercell of 60 atoms whose images lie 9.7 Å apart. There, at one mean-value k-point, away from Γ, VASP relaxed twelve defect structures with PBEsol, and then, with r²SCAN, the best at each charge that the defect held. A relaxation stops, often at its first step in the second functional, once it is predicted to gain under 4 meV more in the first or 8 meV in the second, and that gain is counted. One that runs out of steps may have up to 50 meV left. The size correction (after Kumagai and Oba) uses a static permittivity of 26 to 74 by axis. Of three sites it is on the one that is lowest at a charge of +1, by 0.44 and 0.68 eV in PBEsol. Its other charges were started only there, and on another site its levels may differ. Of the eight sites that N has, only three were calculated.", "VASP then ran HSE06 on three of the defect's structures and on the perfect cell, with the atoms held. Those are the states that were stable in r²SCAN or might become so, and the hybrid hasn't tested any other charge. The valence-band top is the perfect cell's highest level, moved by r²SCAN's step from its k-point to the true top, and the gap of 1.4 eV is HSE06's by our DFT code. These values leave out spin–orbit coupling, which narrows the ground state's gap by 0.02 eV.", "As the Fermi level rises through the gap, the defect's charge goes from +1 to −1. (+1/−1) lies 1.24 eV above the valence-band top and 0.17 eV below the conduction-band bottom. It takes more than one electron at once (negative U), and there the charge 0 lies 0.12 eV higher.", "Counting from the valence-band top, the study from r²SCAN's energies, in the same gap, has (+1/−1) at 1.21 eV.", "At a charge of +1, it has 2 W at 2.28 to 2.44 Å and 4 Sr at 2.81 to 3.00 Å, where N had 2 W at 1.77 to 2.34 Å and 4 Sr at 2.72 to 2.98 Å. At a charge of −1, it has 2 W at 2.31 to 2.45 Å and 4 Sr at 2.76 to 3.10 Å, where N had 2 W at 1.77 to 2.34 Å and 4 Sr at 2.72 to 2.98 Å.", "At a charge of −1, HSE06 leaves a force of 0.7 eV/Å, net of any in the perfect cell, on an atom, so that state might gain up to some tenths of an eV by relaxing.", "The remaining notes are on the crystal's structure and ground state.", "At its size, the gap in r²SCAN is typically 20 to 40% too narrow, by our tests, and can be under half the real one."], "on_the_method": {"known_error": "Twenty donors' levels were 0.13 eV from measured ones on average, but the eight deeper than 0.1 eV were 0.3 off and the worst 1.2."}}, "run_times": {"this_property": ["Our DFT code, r²SCAN single point (20 atoms, 32 k-points): 16 s on 4 vCPUs (AMD EPYC).", "Our DFT code, HSE06 single point with band energies (20 atoms, 75 k-points, bands at 1 k-point): 3.2 min on 32 vCPUs (AMD EPYC).", "Our DFT code, r²SCAN single point with band energies (20 atoms, 75 k-points, bands at 4 k-points): 12 s on 16 vCPUs (AMD EPYC).", "Our DFT code, r²SCAN DFPT Γ-point phonons, permittivity and Born charges with their ground state (20 atoms, 108 k-points, further k-points of its own for the field's response): 4.7 min on 16 vCPUs (AMD EPYC).", "pydefect, finite-size charge corrections, 14 runs: 2 to 3 s each on 4 vCPUs (Intel Xeon), summing to 31 s.", "Its runs, timed or not, include those on the perfect crystal, and the semilocal search for the defect's structures."]}}